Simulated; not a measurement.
{"formula": "SrLaMgNbO6", "space_group": "I-4", "property": "lattice thermal conductivity", "of": {"temperature_K": 300}, "method": {"name": "harmonic phonons by finite displacements in r²SCAN", "program": "Our DFT code for the forces and phonopy 4.13 for the interpolation, with our own scripts for the force constants and sums", "known_error": "In our tests of r²SCAN, 11 of 136 crystals with a measured structure had an imaginary mode, and in 7 crystals whose lowest mode was at 20i to 73i cm⁻¹, VASP's lay within 9 cm⁻¹ of it."}, "notes": ["The remaining notes are on the crystal's structure and ground state.", "In a wide-gap oxide of Ti, V, Nb, Ta, Mo or W, the gap in r²SCAN is typically 0 to 15% below the measured edge of absorption, by our tests."], "caution": "Some of these results are doubtful; see the notes after them.", "structure": {"cell": {"a": 5.595, "c": 8.054}, "sites": [["Sr", "2a", 0, 0, 0], ["La", "2b", 0, 0, 0.5], ["Mg", "2c", 0, 0.5, 0.25], ["Nb", "2d", 0, 0.5, 0.75], ["O", "4f", 0, 0.5, 0.5041], ["O", "8g", 0.1883, 0.1996, 0.7405]], "relaxed_in": "r²SCAN", "starting_structure": "a calculated one from the Alexandria database"}, "values": {"conductivity_W_per_m_K": null}, "ground_state": {"method": "r²SCAN", "program": "our DFT code", "energy_above_hull_meV_per_atom": 1, "magnetic_order": "none"}, "notes_on_the_results": {"notes": ["No conductivity was calculated, since the Boltzmann equation needs every phonon to be real.", "There are imaginary modes at 2 of the 4 wavevectors that were calculated. The lowest calculated mode is 85i cm⁻¹ at Γ. It has 85% of its kinetic energy on O and 12% on La. O moves furthest. So the crystal would distort at 0 K, unless zero-point motion prevents it. Heat can make such a structure stable, which harmonic phonons can't show."]}, "run_times": {"this_property": ["Our DFT code, r²SCAN single point, 76 runs: from 9 s (10 atoms, 4×4×4 k-mesh) to 26 s (20 atoms, 32 k-points) on 4 vCPUs (AMD EPYC), summing to 22 min.", "Our DFT code, r²SCAN DFPT permittivity and Born charges with their ground state (10 atoms, 4×4×4 k-mesh, further k-points of its own for the field's response): 13 s on 4 vCPUs (AMD EPYC).", "phonopy, phonon spectrum and thermal properties from given force constants (10 atoms): 8 s on 4 vCPUs (AMD EPYC).", "phonopy, phonon density of states from given force constants (10 atoms): 3 s on 4 vCPUs (AMD EPYC).", "Together these used 88 vCPU-minutes."]}}